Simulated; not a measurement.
{"film": "amorphous ZrSiO₄", "guest": "Li", "charge": "+1", "method": "Plane-wave PAW DFT in our DFT code, at Γ, in fixed periodic cells with one added atom of the guest. Many starts were proposed by a learned potential, and r²SCAN found every structure here, with a cutoff of 330 eV, coarse grids and a held total spin. Energies are single points at those structures, with a free spin and the program's search for lower electronic states, in r²SCAN, r²SCAN+rVV10 and PBEsol at 570 eV, and in HSE06 and DD-PBE0 at 510 eV. (The cutoffs are smooth, and the program's warnings quote their upper ends, 10% higher.) Another method may prefer another site, spin or path than r²SCAN's. DD-PBE0 is PBE0 with 1/ε∞ of exact exchange, here 0.3. A full shell with a wide gap was tested for a magnetic state only in r²SCAN. There is no spin–orbit coupling, and no thermal or zero-point term. A cell's highest filled and lowest empty Kohn–Sham levels are given where they lie at the guest, shifted for its images, which can put them outside the gap.", "cells": "The film is modelled by 6 periodic cells, with no surface, which were chosen from 8 for a low energy, a wide gap and few dangling bonds. First the learned potential PET-MAD-S 1.6 quenched them from the melt at a median rate of about 70 K/ps, with springs to keep hot anions from pairing. r²SCAN, in an earlier build of our DFT code, then aged each by keeping whichever of over 100 local disturbances lowered it, and r²SCAN+rVV10 relaxed it to zero stress. This record uses 2 of them.", "check_against_measurements": "This film and charge haven't been checked. In the method's main check, which it missed, singly charged ions' barriers in SiO₂ and As₂Se₃ were about a quarter too low. Six looser comparisons were from 56% too low to 31% too high, and four disputed or doubtful measurements were missed by factors of 2 to 9.", "known_errors": "Cells' barriers scatter by a median 21% of their mean. A missed chain leaves a barrier too high, and a missed site too low. Searched twice as hard from another seed, 11 barriers under 2.8 eV moved by a mean of 7% (37% at worst). Higher ones are usually too high: 11 moved by a mean of 12% (39% at worst), mostly downwards. The RPA, at r²SCAN's structures, differed from 113 full shells' barriers by a mean of 4%, and VASP's r²SCAN from 14 barriers by 1%. In cells four times as large, 9 barriers at charge +1 moved by a mean of 1.4%, and 3 other saddles weren't found again. Real films have rarer and deeper traps, and other defects, than a few small cells do.", "film_alone": {"atoms_in_a_cell": {"O": 72, "Si": 18, "Zr": 18}, "density_g_per_cm3": 3.84, "r²SCAN_permittivity_at_Γ_as_a_median_of_three_cells": {"static": 10.43, "optical": 3.29}, "gap_at_Γ_eV": {"r²SCAN": 4.34, "r²SCAN+rVV10": 4.32, "PBEsol": 3.81, "HSE06": 5.51, "DD-PBE0": 6.78}}, "definitions": "A cell's barrier is the highest top on the lowest chain of hops found that takes the guest from its lowest site to a site at least 10 Å away, and counts from the lowest site. The search, in r²SCAN, pulled the guest from the low sites in many directions, ran elastic bands between some of them, converged the saddles that mattered, and relaxed to both sides of each. The other methods were run only at the first site and r²SCAN's one or two highest tops, so they can miss their own highest. It's that atom's own barrier, with no field and no other defect. The charge is the whole cell's, and the barrier has no correction for its images. The film's strain energy is that of its atoms as they stand, with the guest taken away, over the untouched film. Its lasting change compares the last site with the first, each emptied and relaxed. Two of the film's atoms count as bonded up to 0.33 Å over their covalent radii's sum, unless both are Si, Ge, B or P and they share two or more N, O or C neighbours. A bond is listed as broken or made only if their distance also changes by over 0.5 Å, and a metal's contacts with metals, Si or Ge aren't listed.", "this_charge's_mean_energy_over_the_stablest_at_mid-gap_eV": {"r²SCAN": 0.0, "HSE06": 0.0}, "mean_barrier_eV": {"r²SCAN": 1.05, "r²SCAN+rVV10": 1.05, "PBEsol": 0.97, "HSE06": 1.03, "DD-PBE0": 1.03}, "methods_spread_percent_of_r²SCAN's": 8, "methods_agree_on_the_cells'_order": false, "rates": {"about": "log₁₀ of the rate a second of such a move, from each method's mean barrier, with an assumed prefactor of 10¹³ a second, no field, and the film and the charge unchanged. An error of 0.2 eV is 1.5 powers of ten at 400 °C.", "100 °C": {"r²SCAN": -1.2, "r²SCAN+rVV10": -1.2, "PBEsol": -0.1, "HSE06": -0.9, "DD-PBE0": -0.9, "r²SCAN's_slowest_and_fastest_cells": [-1.6, -0.6]}, "400 °C": {"r²SCAN": 5.1, "r²SCAN+rVV10": 5.1, "PBEsol": 5.7, "HSE06": 5.3, "DD-PBE0": 5.3, "r²SCAN's_slowest_and_fastest_cells": [4.9, 5.4]}}, "by_cell": {"cell 1": {"search": "167 pulls and 8 bands met 51 sites and 16 converged saddles, in 5,485 force calls, of which the last 3,644 gained little or nothing.", "barrier_eV": {"r²SCAN": 1.01, "r²SCAN+rVV10": 1.02, "PBEsol": 0.98, "HSE06": 1.05, "DD-PBE0": 1.07, "RPA on r²SCAN's orbitals, at Γ only, with a screening cutoff of 400 eV": 1.02}, "r²SCAN": {"lowest_site": {"film's_bonds_changed": {"broken": {"Zr–O": 1}, "made": {"Zr–O": 3}}, "neighbours_Å": "O 1.95, O 2.00, O 2.18, O 2.18, O 2.21", "guest's_Bader_charge_e": 0.91, "cell's_moment_μB": 0, "film's_strain_energy_eV": 0.78, "atoms_within_3.6_Å_of_the_guest_xyz": "O 0.58 1.36 1.27; O -0.15 -1.87 0.68; O -0.34 -0.31 -2.13; O 1.75 0.80 -1.03; O -2.05 0.14 0.81; Si 1.15 0.26 -2.42; Si 0.61 -3.02 -0.14; Zr 2.42 1.82 0.73; Zr -1.20 1.88 2.19; Zr -1.72 -1.69 2.05; O 1.97 -2.38 -0.71; Si -3.39 -0.11 -0.16; O -2.96 -1.20 -1.31; Zr -1.53 -1.92 -2.47; O -1.16 -0.01 3.35; O -1.37 3.25 0.48"}, "highest_top": {"distance_from_the_lowest_site_Å": 5.7, "film's_bonds_changed_since_then": {"broken": {"Zr–O": 2}, "made": {"Zr–O": 1}}, "neighbours_Å": "O 1.83, O 1.90, O 2.25, Si 2.47, O 2.50", "guest's_Bader_charge_e": 0.91, "cell's_moment_μB": 0, "film's_strain_energy_eV": 0.74, "atoms_within_3.6_Å_of_the_guest_xyz": "O 0.42 -0.70 1.64; O -0.38 -0.30 -1.83; O -0.35 1.71 1.41; Si -0.98 2.27 0.04; O 0.25 2.25 -1.06; O 2.31 -0.87 -0.86; O -2.28 -1.31 -0.34; Si -1.37 -1.56 -1.67; O -2.19 1.51 -0.70; Zr 2.31 -1.76 0.90; O -0.43 -2.83 -1.16; Zr 1.40 0.96 2.63; Zr 0.43 1.21 -2.98; Si 0.04 -1.83 2.82; O 2.48 1.95 1.35"}, "hops": [{"top_eV": 0.85, "neighbours_at_the_top_Å": "O 1.86, O 2.02, O 2.27", "next_site_eV": 0.32, "neighbours_there_Å": "O 2.01, O 2.03, O 2.11, O 2.42", "guest_moves_Å": 4.5, "film's_largest_move_Å": 0.6, "lesser_sites_passed": 5}, {"top_eV": 1.01, "neighbours_at_the_top_Å": "O 1.83, O 1.90, O 2.25, Si 2.47, O 2.50", "next_site_eV": 0.31, "neighbours_there_Å": "O 1.93, O 1.99, O 2.18", "guest_moves_Å": 5.1, "film's_largest_move_Å": 0.7, "lesser_sites_passed": 1}, {"top_eV": 1.01, "neighbours_at_the_top_Å": "O 2.10, O 2.16", "next_site_eV": 0.22, "neighbours_there_Å": "O 1.92, O 2.21, O 2.32, O 2.46, O 2.47", "guest_moves_Å": 3.9, "film's_largest_move_Å": 0.4}], "film's_bonds_changed_at_the_end": {"broken": {"Zr–O": 2}, "made": {"Zr–O": 1}}, "lasting_change_in_the_film_eV": 0.0}}, "cell 2": {"search": "231 pulls and 8 bands met 53 sites and 10 converged saddles, in 4,706 force calls, of which the last 3,757 gained little or nothing.", "barrier_eV": {"r²SCAN": 1.08, "r²SCAN+rVV10": 1.09, "PBEsol": 0.97, "HSE06": 1.01, "DD-PBE0": 1.0}, "r²SCAN": {"lowest_site": {"film's_bonds_changed": "none", "neighbours_Å": "O 1.97, O 2.05, O 2.09", "guest's_Bader_charge_e": 0.93, "cell's_moment_μB": 0, "film's_strain_energy_eV": 0.59, "atoms_within_3.6_Å_of_the_guest_xyz": "O 0.69 1.36 1.25; O 0.00 -0.32 -2.03; O -1.14 -0.59 1.65; Zr -0.85 1.24 2.61; Si 1.06 0.65 -2.83; O 2.44 0.78 -2.07; Si -1.72 -1.95 2.33; O -1.62 2.85 1.25"}, "highest_top": {"distance_from_the_lowest_site_Å": 4.3, "film's_bonds_changed_since_then": "none", "neighbours_Å": "O 1.82, O 1.87, O 2.19, O 2.53", "guest's_Bader_charge_e": 0.91, "cell's_moment_μB": 0, "film's_strain_energy_eV": 0.65, "atoms_within_3.6_Å_of_the_guest_xyz": "O -1.00 -1.13 1.03; O 1.63 0.46 -0.79; O 0.47 1.88 1.02; Si 1.32 2.02 -0.41; O -0.36 -2.11 -1.35; Si -1.11 -2.45 0.06; O -0.01 2.44 -1.25; Si 2.35 -0.25 -2.09; O -2.51 1.21 1.51; O 1.86 -0.98 2.48; Zr -1.44 2.92 0.58; O 1.15 -0.62 -3.11; Zr 0.22 -2.06 2.72; O -0.18 -3.46 0.92; O -0.74 -0.27 3.50"}, "hops": [{"top_eV": 0.49, "neighbours_at_the_top_Å": "O 1.90, O 1.98", "next_site_eV": 0.32, "neighbours_there_Å": "O 1.97, O 1.99, O 1.99", "guest_moves_Å": 3.3, "film's_largest_move_Å": 0.5, "lesser_sites_passed": 2}, {"top_eV": 1.08, "neighbours_at_the_top_Å": "O 1.82, O 1.87, O 2.19, O 2.53", "next_site_eV": 0.7, "neighbours_there_Å": "O 1.93, O 1.94, O 1.97, O 1.99", "guest_moves_Å": 3.7, "film's_largest_move_Å": 0.5}, {"top_eV": 0.9, "neighbours_at_the_top_Å": "O 1.82, O 1.95, O 2.24", "next_site_eV": 0.45, "neighbours_there_Å": "O 1.98, O 2.02, O 2.02, O 2.05, O 2.37", "guest_moves_Å": 2.1, "film's_largest_move_Å": 0.2}, {"top_eV": 1.03, "neighbours_at_the_top_Å": "O 1.85, O 1.90, O 2.00", "next_site_eV": 0.0, "neighbours_there_Å": "O 1.97, O 2.04, O 2.08", "guest_moves_Å": 5.8, "film's_largest_move_Å": 0.5, "lesser_sites_passed": 2}], "film's_bonds_changed_at_the_end": {"broken": {"Zr–O": 1}}, "lasting_change_in_the_film_eV": 0.0}}}, "run_times": ["further relaxations at one charge, in r²SCAN at the searches' cutoff, in our DFT code, 2 runs (109 atoms): 1,301 to 1,601 s each on 8 vCPUs (AMD EPYC 9755).", "a stretch of the search for hops, in r²SCAN at the searches' cutoff, in our DFT code, 3 runs (109 atoms): 1,276 to 7,327 s each on 16 vCPUs (AMD EPYC, AMD EPYC 9755, Intel Xeon).", "single points in r²SCAN, with the search for lower states, in our DFT code, 5 runs (108 to 109 atoms): 131 to 559 s each on 8 vCPUs (AMD EPYC, Intel Xeon).", "single points in r²SCAN, then r²SCAN+rVV10, then PBEsol, with the search for lower states, in our DFT code, 6 runs (109 atoms): 82 to 314 s each on 8 vCPUs (AMD EPYC, Intel Xeon).", "single points in HSE06, then DD-PBE0, with the search for lower states, in our DFT code, 4 runs (109 atoms): 168 to 256 s each on 16 vCPUs (AMD EPYC, Intel Xeon).", "single points in HSE06, then DD-PBE0, with the search for lower states, in our DFT code, 2 runs (109 atoms): 19 to 20 s each on one H100.", "relaxations of the film with the guest taken out, in r²SCAN at the searches' cutoff, in our DFT code, 2 runs (108 atoms): 104 to 272 s each on 4 vCPUs (AMD EPYC, Intel Xeon).", "single point with r²SCAN, then the RPA, in our DFT code, 3 runs (109 atoms): 41 to 43 s each on one H100."]}